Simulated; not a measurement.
{"material": "amorphous SiO₂/largely crystalline HfO₂ with an oxide layer of 50% C and 50% Sr", "family": "dipole layers between amorphous silica and largely crystalline hafnia", "design": {"dopant": "C", "codopant": "Sr", "share": 50}, "added_cations_1e14_per_cm2": {"C": 3.63, "Sr": 3.63}, "method": "Learned potentials made this structure. NEP89 quenched the two films, and PET-MAD relaxed them, and then, with every mass set to 25 u, melted the middle of the stack at 5000 K, held it at 3200 K for 4.5 ps, cooled it to 1400 K in 9 ps and then to 100 K, and relaxed it. r²SCAN at 500 eV (PAW, Γ point, dipole correction) then relaxed it for up to 12 steps, towards 0.12 eV/Å. Atoms tagged 0 stayed where the potentials put them, and those tagged 2 moved as one body. The undoped stacks' and crystalline oxides' values were calculated beforehand in the DFT code, with the same PAW files. A threshold shift is the vacuum step of a blank, which is the same stack with a layer of HfO₂, less this stack's. In trials with C alone, no chain of bonds joined the silica to the hafnia in 12 of 16 cells. The shift of such a cell is that of two separate faces with the oxide between them, and not of a bonded gate stack. About half of the carbon was free CO₂.", "check_against_measurements": "This method missed its check: for six elements, differences between mean shifts were 0.32 V off, where 0.25 was allowed and predicting no change gives 0.44. That supports a large change's direction, and not its size. The other quantities are unchecked. No measured shift was compared for C. Measured with Sr alone, in other stacks: the most negative of five caps of unknown dose (Kirsch et al., Applied Physics Letters, 2008), whose shifts were 0.25 to 0.6 V in size (Sivasubramani et al., VLSI Symposium 2007).", "limits": "There is no silicon channel, gate metal or fixed charge, and the layer was put at the interface by hand. The potentials have no explicit long-range electrostatics. PET-MAD's energies favour large dipoles more than r²SCAN's do, so it probably exaggerates differences between layers. The slab's free faces can set its gap. The melt's height is fixed by an assumed volume for each oxide, which the added thickness mostly repeats.", "note": "This is one small glass. Its step scatters from glass to glass by 0.6 to 1.2 V, depending on the layer, so only the mean of many is a prediction. A state's shares are as the DFT code divides it among the atoms, and another division would give other shares.", "zero_of_the_shifts": "The blank only adds HfO₂ to HfO₂, which should shift nothing, yet its vacuum step lies 0.26 ± 0.05 V from that of the stack with no layer, for an unknown cause. So the zero of these shifts is unsure by about that much, and those from the blank were mostly more negative than the measured ones.", "threshold_shift_of_all_cells_V": {"mean": -0.908, "standard_error": 0.102, "cells": 125, "mean_from_the_stack_with_no_layer": -0.639}, "r2SCAN": {"vacuum_step_hafnia_less_silica_eV": -1.1, "slab_gap_eV": 3.493, "highest_filled_state_shares": {"Si": 0.0, "O": 0.96, "Hf": 0.01, "C": 0.02, "Sr": 0.01}, "lowest_empty_state_shares": {"Si": 0.0, "O": 0.51, "Hf": 0.49, "C": 0.0, "Sr": 0.0}, "threshold_shift_V": -0.06, "largest_force_left_eV_per_angstrom": 0.882, "dopants": {"C": {"effective_coordination_number": 2.64, "oxygen_bond_angstrom": 1.25, "share_of_its_oxygens_on_Si": 0.09, "share_of_its_oxygens_on_Hf": 0.27}, "Sr": {"effective_coordination_number": 5.57, "oxygen_bond_angstrom": 2.557, "share_of_its_oxygens_on_Si": 0.23, "share_of_its_oxygens_on_Hf": 0.59}}, "Si_O_Si_bridges": 46, "oxygens_on_one_Si": 5, "O_O_bonds": 0}, "structure_from_the_learned_potentials": {"cell_angstrom": [10.5, 10.5, 30.0], "elements": "Si Si O O Si O Si O Si Si O O O O O O Si O O Si O O Si O O O O O Si O O O O Si O O Si Si O O Si O Si Si O O Si Si O O O O O O Si O O O O O O O Si O O Si O Si Si O O Si O O O O O O Hf O Hf O O O Hf O O O O O O O Hf O O Hf O O O Hf O Hf Hf Hf Hf O Hf O Hf Hf O Hf O O O O O Hf O O Hf Hf O O Hf Hf O O O O O O O O O Hf Hf O O O Hf O Hf Hf O O C Sr O O C O O O O Sr Sr C Sr O O O O C", "tags": "01010000111000011101111001001111111001100001110001010110001110011110111022211112211121111122122211112122122121122121211221212111121112221121111211111111111111111111", "positions_angstrom": [[4.026, 0.804, 6.164], [7.897, 3.92, 11.778], [7.85, 9.579, 5.318], [9.026, 6.342, 10.42], [6.425, 9.243, 6.075], [7.815, 1.216, 8.531], [9.622, 6.257, 5.993], [5.628, 2.714, 8.811], [1.814, 9.567, 14.571], [2.648, 2.286, 10.931], [0.637, 6.392, 12.023], [0.784, 2.546, 5.473], [5.471, 4.987, 5.524], [0.204, 5.222, 5.292], [9.85, 6.064, 7.612], [7.92, 8.005, 12.041], [6.958, 2.146, 9.559], [2.134, 9.373, 8.899], [6.724, 6.075, 7.585], [5.604, 6.546, 8.868], [0.263, 4.585, 9.929], [3.324, 3.499, 10.065], [10.159, 5.438, 11.175], [9.876, 7.841, 5.646], [8.093, 5.905, 5.483], [1.187, 9.46, 16.077], [2.8, 4.302, 5.412], [1.184, 4.244, 7.485], [7.601, 6.743, 11.07], [6.607, 1.159, 10.791], [1.563, 6.588, 8.815], [1.858, 1.467, 9.762], [7.786, 2.602, 12.706], [4.557, 3.892, 9.116], [5.236, 5.212, 9.75], [3.598, 0.368, 7.697], [8.024, 10.09, 8.441], [2.559, 7.838, 9.276], [3.735, 2.067, 14.088], [4.524, 2.376, 6.008], [1.084, 0.961, 5.776], [5.212, 10.276, 5.691], [9.383, 9.387, 5.887], [8.795, 9.264, 11.449], [9.422, 4.389, 12.135], [2.642, 6.249, 15.877], [1.238, 4.073, 5.873], [2.177, 0.593, 8.486], [4.113, 4.438, 7.665], [5.884, 0.888, 13.237], [6.049, 7.687, 5.677], [4.156, 7.397, 8.789], [2.629, 0.649, 5.295], [8.35, 9.525, 9.914], [7.199, 1.144, 12.306], [6.734, 9.429, 7.677], [9.28, 9.691, 7.493], [1.032, 0.646, 7.364], [7.759, 3.416, 10.217], [1.747, 2.811, 12.153], [2.414, 7.89, 10.95], [10.432, 10.447, 5.194], [4.257, 4.004, 6.107], [8.382, 0.044, 12.361], [6.558, 7.279, 9.964], [1.124, 7.957, 11.952], [10.381, 8.912, 11.485], [0.467, 5.274, 8.505], [4.674, 1.947, 12.763], [7.082, 5.398, 11.893], [8.388, 7.338, 15.816], [6.55, 6.152, 5.99], [5.508, 9.766, 23.994], [7.974, 8.347, 22.651], [2.959, 9.89, 24.107], [5.945, 5.079, 14.878], [0.564, 4.08, 17.869], [0.228, 1.302, 22.116], [2.354, 2.737, 18.118], [10.482, 9.918, 24.15], [9.81, 1.343, 23.797], [10.006, 6.585, 19.42], [0.07, 8.056, 21.966], [3.459, 9.665, 14.69], [9.577, 4.681, 23.664], [6.817, 1.864, 19.01], [3.893, 1.52, 18.259], [9.13, 9.229, 14.705], [5.782, 10.028, 18.117], [0.244, 4.793, 21.987], [3.07, 6.547, 24.035], [7.998, 4.495, 22.48], [4.954, 1.131, 19.902], [0.574, 3.006, 23.944], [8.443, 6.373, 24.125], [6.73, 9.951, 22.424], [6.284, 3.159, 15.958], [0.821, 1.178, 18.21], [5.303, 5.175, 21.95], [0.335, 4.755, 19.772], [5.538, 1.291, 22.188], [8.91, 7.955, 20.211], [4.213, 8.23, 23.545], [1.903, 3.002, 22.418], [7.689, 10.479, 18.486], [2.726, 8.256, 22.131], [1.615, 9.953, 22.501], [5.226, 3.347, 12.278], [4.265, 1.043, 23.798], [0.076, 1.175, 20.055], [1.958, 6.0, 20.295], [9.635, 8.022, 23.702], [0.383, 6.433, 24.006], [5.47, 8.253, 21.846], [2.804, 4.795, 22.19], [9.348, 3.145, 20.056], [5.791, 1.734, 24.806], [4.111, 4.865, 20.148], [6.707, 10.229, 20.482], [8.661, 2.953, 24.506], [6.939, 6.322, 22.607], [9.716, 4.265, 16.222], [8.049, 0.863, 23.076], [1.482, 2.931, 20.239], [4.333, 4.93, 23.699], [5.6, 8.511, 19.695], [4.418, 7.042, 19.14], [1.311, 10.152, 20.525], [5.918, 4.763, 19.258], [3.49, 3.007, 23.868], [9.232, 10.17, 19.882], [8.381, 4.42, 17.678], [3.338, 4.44, 18.305], [5.562, 6.759, 23.982], [2.743, 1.138, 22.276], [1.697, 6.457, 22.437], [1.796, 2.545, 14.177], [7.444, 6.779, 20.712], [6.022, 4.286, 24.486], [4.188, 2.928, 20.535], [0.266, 0.792, 16.314], [5.45, 8.95, 15.332], [7.55, 3.689, 19.212], [6.851, 2.8, 23.566], [8.014, 4.297, 15.075], [3.769, 1.284, 11.555], [8.754, 8.284, 15.26], [2.255, 8.283, 19.278], [2.164, 4.6, 14.459], [1.484, 8.432, 13.462], [1.799, 5.538, 15.314], [8.922, 0.477, 17.001], [2.166, 2.11, 16.218], [1.188, 0.546, 14.206], [0.508, 5.672, 15.505], [4.909, 0.918, 16.072], [4.888, 5.768, 17.002], [6.731, 4.142, 15.3], [4.61, 5.514, 12.862], [7.651, 8.423, 18.737], [4.348, 7.781, 13.76], [4.1, 9.806, 20.073], [10.365, 2.612, 15.315], [4.501, 8.704, 14.573]]}, "structure_after_r2SCAN": {"cell_angstrom": [10.5, 10.5, 30.0], "elements": "Si Si O O Si O Si O Si Si O O O O O O Si O O Si O O Si O O O O O Si O O O O Si O O Si Si O O Si O Si Si O O Si Si O O O O O O Si O O O O O O O Si O O Si O Si Si O O Si O O O O O O Hf O Hf O O O Hf O O O O O O O Hf O O Hf O O O Hf O Hf Hf Hf Hf O Hf O Hf Hf O Hf O O O O O Hf O O Hf Hf O O Hf Hf O O O O O O O O O Hf Hf O O O Hf O Hf Hf O O C Sr O O C O O O O Sr Sr C Sr O O O O C", "tags": "01010000111000011101111001001111111001100001110001010110001110011110111022211112211121111122122211112122122121122121211221212111121112221121111211111111111111111111", "positions_angstrom": [[4.026, 0.804, 6.164], [7.642, 3.857, 11.827], [7.85, 9.579, 5.318], [8.959, 6.332, 10.336], [6.425, 9.243, 6.075], [7.815, 1.216, 8.531], [9.622, 6.257, 5.993], [5.628, 2.714, 8.811], [1.873, 9.599, 14.373], [2.72, 2.364, 10.872], [0.572, 6.333, 11.961], [0.784, 2.546, 5.473], [5.471, 4.987, 5.524], [0.204, 5.222, 5.292], [9.85, 6.064, 7.612], [7.943, 7.968, 12.016], [6.963, 2.132, 9.568], [2.136, 9.385, 8.921], [6.724, 6.075, 7.585], [5.614, 6.59, 8.845], [0.216, 4.576, 9.916], [3.379, 3.627, 10.09], [10.026, 5.394, 11.148], [9.876, 7.841, 5.646], [8.093, 5.905, 5.483], [1.242, 9.51, 15.87], [2.8, 4.302, 5.412], [1.184, 4.244, 7.485], [7.559, 6.741, 11.029], [6.71, 1.084, 10.787], [1.568, 6.582, 8.779], [1.935, 1.519, 9.737], [8.02, 2.464, 12.682], [4.61, 3.933, 9.101], [5.283, 5.249, 9.722], [3.598, 0.368, 7.697], [8.024, 10.09, 8.441], [2.564, 7.827, 9.24], [3.979, 2.429, 13.85], [4.524, 2.376, 6.008], [1.084, 0.961, 5.776], [5.212, 10.276, 5.691], [9.383, 9.387, 5.887], [8.836, 9.186, 11.399], [9.211, 4.44, 12.116], [2.717, 6.413, 15.755], [1.238, 4.073, 5.873], [2.177, 0.593, 8.486], [4.113, 4.438, 7.665], [5.991, 0.884, 13.186], [6.049, 7.687, 5.677], [4.154, 7.407, 8.73], [2.629, 0.649, 5.295], [8.347, 9.505, 9.897], [7.364, 1.058, 12.287], [6.734, 9.429, 7.677], [9.28, 9.691, 7.493], [1.032, 0.646, 7.364], [7.707, 3.417, 10.219], [1.806, 2.879, 12.069], [2.432, 7.816, 10.907], [10.432, 10.447, 5.194], [4.257, 4.004, 6.107], [8.501, -0.071, 12.383], [6.537, 7.353, 9.935], [1.115, 7.87, 11.864], [10.414, 8.84, 11.351], [0.467, 5.274, 8.505], [4.951, 2.053, 12.612], [6.98, 5.457, 11.864], [8.805, 6.724, 16.026], [6.55, 6.152, 5.99], [5.76, 9.806, 23.68], [8.225, 8.386, 22.338], [3.21, 9.929, 23.794], [6.01, 4.852, 14.757], [0.779, 4.158, 17.59], [0.497, 1.356, 21.825], [2.571, 2.802, 17.904], [10.733, 9.957, 23.836], [10.061, 1.383, 23.484], [10.364, 6.751, 19.025], [0.315, 8.077, 21.651], [3.53, 9.592, 14.45], [9.828, 4.72, 23.351], [7.051, 1.966, 18.857], [4.082, 1.56, 18.024], [9.021, 8.678, 14.77], [5.987, 10.147, 17.798], [0.482, 4.859, 21.672], [3.321, 6.587, 23.721], [8.249, 4.535, 22.167], [5.171, 1.215, 19.641], [0.825, 3.046, 23.63], [8.694, 6.412, 23.811], [6.981, 9.991, 22.11], [6.478, 2.911, 15.755], [0.979, 1.283, 17.949], [5.568, 5.196, 21.639], [0.544, 4.843, 19.482], [5.789, 1.33, 21.875], [9.176, 7.998, 19.891], [4.464, 8.269, 23.232], [2.154, 3.042, 22.104], [7.868, 10.572, 18.208], [2.977, 8.296, 21.818], [1.866, 9.992, 22.187], [5.8, 3.348, 12.09], [4.516, 1.083, 23.484], [0.243, 1.25, 19.788], [2.191, 6.032, 19.991], [9.886, 8.062, 23.388], [0.634, 6.472, 23.692], [5.755, 8.252, 21.51], [3.055, 4.834, 21.877], [9.596, 3.164, 19.833], [6.042, 1.773, 24.492], [4.313, 4.951, 19.85], [6.882, 10.279, 20.178], [8.912, 2.992, 24.192], [7.19, 6.361, 22.294], [9.844, 4.392, 16.049], [8.3, 0.902, 22.763], [1.705, 3.005, 19.937], [4.584, 4.97, 23.386], [5.752, 8.616, 19.377], [4.585, 7.106, 18.903], [1.502, 10.195, 20.225], [6.094, 4.856, 18.935], [3.74, 3.047, 23.555], [9.414, 10.249, 19.594], [8.598, 4.435, 17.587], [3.543, 4.501, 18.013], [5.813, 6.799, 23.668], [2.994, 1.178, 21.963], [1.948, 6.496, 22.123], [1.956, 2.672, 14.074], [7.923, 6.622, 20.429], [6.272, 4.325, 24.172], [4.384, 2.999, 20.247], [0.412, 0.883, 16.098], [5.065, 8.487, 15.595], [7.733, 3.804, 19.134], [7.102, 2.84, 23.253], [8.125, 4.2, 14.962], [3.962, 1.474, 11.441], [8.933, 7.699, 15.386], [2.392, 8.31, 18.918], [2.399, 4.73, 14.337], [1.472, 8.414, 13.353], [1.941, 5.668, 15.149], [9.078, 0.542, 16.694], [2.428, 2.1, 15.998], [1.381, 0.618, 13.997], [0.648, 5.757, 15.243], [4.947, 0.932, 15.851], [5.045, 5.941, 16.73], [6.856, 3.953, 15.165], [4.606, 5.388, 12.792], [7.818, 8.488, 18.496], [4.351, 7.637, 13.646], [4.285, 9.875, 19.775], [10.596, 2.752, 15.156], [4.364, 8.471, 14.562]]}, "run_times": ["melt and quench of 2 cells with the learned potential PET-MAD, 64 runs (164 atoms): 3,120 to 6,365 s each on 4 vCPUs (AMD EPYC, Intel Xeon).", "r²SCAN relaxation, 126 runs (164 atoms): 110 to 1,113 s each on 16 vCPUs (AMD EPYC, Intel Xeon).", "HSE06 single point, 4 runs (164 atoms): 417 to 576 s each on 16 vCPUs (AMD EPYC)."]}